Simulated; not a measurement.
{"formula": "Er3Co11B4", "space_group": "P6/mmm", "property": "Bader charges", "method": {"name": "r²SCAN, with Bader's analysis of the density", "program": "our DFT code", "known_error": "In our tests on ten compounds of lanthanides with 4f in the core, our DFT code's charge on the lanthanide was 0.03 to 0.08 e higher than VASP's, and no other element's differed by more."}, "notes": ["A Bader charge is not an oxidation state: in a salt it's usually smaller, and in an alloy it also counts how the atoms share the space.", "Our own script averages the atoms' charges, and gives any maximum of the density on a bond between two like atoms of a non-metal or metalloid to those atoms.", "Electrons between the atoms, as in an electride, count as an atom's unless the density has a maximum there.", "The remaining notes are on the crystal's structure and ground state.", "Er is calculated as trivalent, with its 4f electrons held in the core, so their moment and levels are left out. Its PAW file is pslibrary's, regenerated with an added f projector that was set by agreement with VASP.", "r²SCAN puts the magnetic metals Cr, Fe and Co too low in energy beside many of their compounds, so one that has been made can seem unstable, most of all where that element is among its competing phases.", "r²SCAN can give a metal moments that are too large, or that the real one lacks, and can choose the wrong order."], "caution": "The crystal's structure or ground state is in some doubt; see the notes after the results.", "structure": {"cell": {"a": 4.995, "c": 9.657}, "sites": [["Er", "1a", 0, 0, 0], ["Er", "2e", 0, 0, 0.3444], ["Co", "2c", "1/3", "2/3", 0], ["Co", "3g", 0.5, 0, 0.5], ["Co", "6i", 0.5, 0, 0.1995], ["B", "4h", "1/3", "2/3", 0.3519]], "relaxed_in": "r²SCAN", "starting_structure": "a calculated one from the Materials Project"}, "values": {"mean_charges_e": {"Er": 1.56, "Co": -0.25, "B": -0.49}, "mean_basin_volumes_Å3": {"Er": 14.0, "Co": 12.1, "B": 8.2}}, "ground_state": {"method": "r²SCAN", "program": "our DFT code", "energy_above_hull_meV_per_atom": 31, "magnetic_order_without_4f_moments": "ferromagnetic", "kind_of_order_is_decided_in_this_method": false}, "notes_on_the_results": {"notes": ["The remaining notes are on the crystal's structure and ground state.", "The magnetic order is undecided, since the lowest states are too close to rank with confidence."]}, "run_times": {"this_property": ["Our DFT code, r²SCAN single point with Bader charges (18 atoms, 600 k-points, spin-polarised): 64 s on 16 vCPUs (AMD EPYC)."]}}